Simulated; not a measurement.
{"fragment": "CH3NCH2CHN(CH3)CH3", "formula": "C5H12N2", "face": "NiSi(111)", "about": "Part of a network of reactions for the thermal atomic layer deposition of NiSi on itself. The slab was cut from the crystal at rev-vdW-DF2's lattice (a = 5.156, b = 3.364, c = 5.600 Å), and is 8.2 Å thick, with its lowest 57% of atoms held and Ni and Si outermost. In rev-vdW-DF2 it had the lowest surface energy, by only 1 to 3%, of 39 endings of 9 low-index faces that aren't polar, each in its smallest cell, at chemical potentials midway between those of the film's equilibria with its two neighbouring solids. In rev-vdW-DF2's tests of this slab with Cl, CO and an adatom, a finer k-mesh than the energies' moved an energy of adsorption by up to 0.01 eV (0.8%), a wider cell (where the site was the same) by 0.009 eV (0.7%), and more held layers by 0.03 eV (2.3%), where the percentages are of those energies' mean size.", "method": "Plane-wave PAW DFT. rev-vdW-DF2 made the structures and vibrations, from starts that learned potentials proposed, and r²SCAN+rVV10, optB88-vdW and RPBE are single points on those structures. optB88-vdW is close kin to rev-vdW-DF2, so their agreement shows little, and RPBE has no dispersion, so it binds large fragments too weakly. A star marks what is adsorbed. Each fragment is alone in its cell on a clean face, where a film that grows is crowded and rough. Energies are electronic, with no zero-point energy unless they say so. The slab is Ni42Si48, with its lowest 51 atoms held, in a cell of 1.16 nm² by 25 Å, with a dipole correction. Its k-mesh is 2×2 shifted for structures and 3×3 shifted for energies, which are extrapolated from a Gaussian smearing of 0.2 eV. Each energy had a search for lower electronic states. rev-vdW-DF2's also tested for a magnet, and the other methods have spin only where it found one. Free molecules and solids were relaxed in rev-vdW-DF2 too, in cells and meshes of their own, and each method has one cutoff for them and the slab. Atoms count as bonded within 1.22 times the sum of their covalent radii plus 0.1 Å, and hollows of different stacking aren't told apart. Wavenumbers are with the slab held still, so by the reduced mass the stretch of a bond to one of its atoms is too low, by up to about half where that atom is much the lighter.", "search": "The learned potential PET-MAD relaxed 112 starts, which were made by docking it at random sites. It then tried 96 changes to the lowest. Another learned potential relaxed 144 more starts. DFT relaxed 5 of the proposed structures.", "known_errors": ["Against 9 binding energies of H, O and small molecules on Ru, Rh and Ir, derived from measurements, the mean absolute error was 0.33 eV (29% of the mean size) in rev-vdW-DF2, 0.49 (43%) in r²SCAN+rVV10, 0.33 (29%) in optB88-vdW and 0.29 (25%) in RPBE. In rev-vdW-DF2, all of them were too strong. RPBE's error is mostly that of NH₃ and two alkanes, which it binds too weakly or not at all. In rev-vdW-DF2, 7 differences between them of over 0.2 eV (0.61 on average) were 25% off, and 100% had the right sign. So rev-vdW-DF2 missed our pass mark (0.2 eV and 25%, with differences under 50% off and 85% right in sign). Trends between faces are barely tested. No measured case had a halogen, a precursor or a large ligand, or was on Mo or a compound.", "A random 75 early fragments were searched again, about three times as hard and from another seed. In rev-vdW-DF2 that found a state over 0.1 eV lower (3% of a mean formation energy) in 6 of them, by at most 0.8 eV. The larger ones among them had had about 50 to 65 starts on PET-MAD, where later ones have 112."], "first_starts_that_became_something_else_on_PET-MAD": {"cyclo[CH(N(CH3)2)CH2N(CH3)]*": 8, "CH3N(CH3)CHCHNCH3* + H*": 6, "CH3N(CH3)CHCH2NCH2* + H*": 5}, "formation_energy_eV": {"reaction": "5 CH4(g) + 2 NH3(g) → CH3NCH2CHN(CH3)CH3* + 7 H2(g)", "rev-vdW-DF2": 3.2, "r²SCAN+rVV10": 3.59, "optB88-vdW": 3.08, "RPBE": 5.96, "range": "2.88 eV, 73% of their mean size (0.51 eV without RPBE)", "signs": "agree"}, "in_rev-vdW-DF2": {"bonded": "N to 1 Si (×2); C to 1 Si", "bonds_to_the_slab_Å": {"N5–Si(s)": [1.75], "C9–Si(s)": [1.98], "N11–Si(s)": [2.06]}, "own_bonds_Å": {"C1–N5": 1.46, "N5–C6": 1.46, "C6–C9": 1.52, "C9–N11": 1.53, "N11–C12": 1.5, "N11–C16": 1.49}, "bader_charge_e": -1.37, "bader_charges_e": {"C1": 0.34, "N5": -1.41, "C6": 0.36, "C9": -0.32, "N11": -1.1, "C12": 0.26, "C16": 0.27}, "work_function_eV": {"clean": 4.92, "with_it": 3.67}, "largest_move_of_a_slab_atom_Å": 0.28, "poses_and_their_eV_above_it_on_the_structures_mesh": [["N to 1 Si (×2); C to 1 Si", 0.0], ["N to 1 Si (×2); C to 1 Si", 0.22], ["N to 1 Si (×2); C to 1 Ni", 0.31], ["N to 1 Ni and 1 Si; C to 1 Si; N to 1 Si", 0.4], ["N to 1 Si; C to 1 Si; N to 1 Ni", 0.57]], "structure_Å": "C1 0.00 0.00 2.62; H2 0.08 -0.53 3.59; H3 -0.36 1.03 2.82; H4 1.00 0.08 2.18; N5 -0.89 -0.73 1.73; C6 -2.21 -0.91 2.33; H7 -2.78 0.04 2.31; H8 -2.06 -1.15 3.40; C9 -3.13 -1.95 1.71; H10 -4.05 -1.93 2.32; N11 -2.61 -3.40 1.74; C12 -1.42 -3.63 2.62; H13 -0.58 -3.01 2.29; H14 -1.69 -3.39 3.67; H15 -1.15 -4.69 2.54; C16 -3.69 -4.29 2.26; H17 -3.81 -4.11 3.34; H18 -3.42 -5.34 2.08; H19 -4.64 -4.06 1.75; Si(s) -0.54 -0.82 0.02; Si(s) -3.76 -1.54 -0.13; Si(s) -2.04 -3.83 -0.19"}, "run_times": ["a search for a fragment's poses with the learned potential PET-MAD (109 atoms): 817 s on 16 vCPUs (Intel Xeon).", "relaxations with a learned potential, and not DFT (109 atoms): 36 s on one shared H100.", "rev-vdW-DF2 relaxation of a slab, 6 runs (90 to 109 atoms): 40 to 260 s each on 16 vCPUs (AMD EPYC, Intel Xeon).", "rev-vdW-DF2 single point on a slab, with a search for lower electronic states, 3 runs (90 to 109 atoms): 27 to 374 s each on 16 vCPUs (AMD EPYC, Intel Xeon).", "r²SCAN+rVV10 single point on a slab, with a search for lower electronic states, 2 runs (90 to 109 atoms): 126 to 142 s each on 16 vCPUs (AMD EPYC).", "optB88-vdW single point on a slab, with a search for lower electronic states, 2 runs (90 to 109 atoms): 44 to 86 s each on 16 vCPUs (AMD EPYC).", "RPBE single point on a slab, with a search for lower electronic states, 2 runs (90 to 109 atoms): 29 to 53 s each on 16 vCPUs (AMD EPYC).", "rev-vdW-DF2 force constants of an adsorbate by finite differences in the DFT code, 4 runs (109 atoms): 530 to 779 s each on 16 vCPUs (AMD EPYC)."]}